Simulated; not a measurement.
{"formula": "SrMgCo(PO4)2", "space_group": "P-1", "property": "band gap", "method": {"name": "HSE06, without phonons or spin–orbit coupling", "program": "dft", "known_error": "In our tests on 44 magnetic insulators of 3d metals, HSE06 missed the measured gap, mostly an edge of absorption, by 0.7 eV on average, and was usually too wide."}, "notes": ["Whether the gap is direct is judged in the zone of the magnetic cell, which is twice as large as the crystal's primitive cell and folds its bands.", "Excitations within a partly filled d shell can absorb light far below this gap.", "The remaining notes are on the crystal's structure and ground state.", "r²SCAN+U can choose the wrong magnetic order, or give one to a crystal that really has none."], "values": {"band_gap_eV": 4.83, "gap_type": "direct", "least_direct_gap_eV": 4.83, "sizes_of_the_largest_moments_within_atomic_spheres_μB": {"Co": 2.58}}, "structure": {"cell": {"a": 5.5, "b": 6.748, "c": 9.223, "alpha": 110.5, "beta": 101.31, "gamma": 97.89}, "sites": [["Sr", "2i", 0.241, 0.199, 0.4428], ["Mg", "2i", 0.496, 0.4036, 0.1549], ["Co", "2i", 0.1348, 0.8503, 0.0568], ["P", "2i", 0.1101, 0.574, 0.2617], ["P", "2i", 0.3449, 0.0259, 0.8017], ["O", "2i", 0.1226, 0.4108, 0.0965], ["O", "2i", 0.1205, 0.9493, 0.8628], ["O", "2i", 0.1462, 0.4807, 0.7023], ["O", "2i", 0.1549, 0.8033, 0.2635], ["O", "2i", 0.2499, -0.0001, 0.6292], ["O", "2i", 0.3379, 0.5481, 0.3763], ["O", "2i", 0.4544, 0.1159, 0.1874], ["O", "2i", 0.4877, 0.2625, 0.9181]], "relaxed_in": "r²SCAN+U (U = 2.3 eV on Co)", "starting_structure": "a calculated one from the Materials Project"}, "ground_state": {"method": "r²SCAN+U", "program": "dft", "energy_above_hull_meV_per_atom": 9, "band_gap_eV": 3.67, "magnetic_order": "antiferromagnetic"}, "run_times": {"this_property": ["HSE06 single point with band energies (52 atoms, 12 k-points, bands at 8 k-points, spin-polarised): 3.5 min on 32 vCPUs (Intel Xeon)."]}}